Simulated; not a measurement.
{"formula": "Cu8Au4Ge", "space_group": "Pmm2", "property": "Bader charges", "method": {"name": "r²SCAN, with Bader's analysis of the density", "program": "our DFT code", "known_error": "In our tests on over 100 crystals, our DFT code's and VASP's mean charges of an element differed by 0.01 e in the median, and by about 0.3 e at most, in perchlorates, where our DFT code's match a calculation with all the electrons."}, "notes": ["Sites are numbered by element in the order of the structure's list, and are given only where an element's atoms differ by 0.05 e or more.", "A Bader charge is not an oxidation state: in a salt it's usually smaller, and in an alloy it also counts how the atoms share the space.", "Our own script averages the atoms' charges, and gives any maximum of the density on a bond between two like atoms of a non-metal or metalloid to those atoms.", "Electrons between the atoms, as in an electride, count as an atom's unless the density has a maximum there.", "The values leave out spin–orbit coupling."], "structure": {"cell": {"a": 3.72, "b": 3.698, "c": 13.594}, "sites": [["Cu", "1a", 0, 0, 0], ["Cu", "1a", 0, 0, 0.2757], ["Cu", "1b", 0, 0.5, 0.4137], ["Cu", "1b", 0, 0.5, 0.709], ["Cu", "1c", 0.5, 0, 0.1368], ["Cu", "1c", 0.5, 0, 0.7081], ["Cu", "1d", 0.5, 0.5, 0.2745], ["Cu", "1d", 0.5, 0.5, 0.5669], ["Au", "1a", 0, 0, 0.5685], ["Au", "1b", 0, 0.5, 0.1368], ["Au", "1c", 0.5, 0, 0.413], ["Au", "1d", 0.5, 0.5, 0.9686], ["Ge", "1a", 0, 0, 0.829]], "relaxed_in": "r²SCAN", "starting_structure": "a calculated one from the Alexandria database"}, "values": {"mean_charges_e": {"Cu": 0.2, "Au": -0.43, "Ge": 0.09}, "charges_of_unlike_sites_e": {"Cu1": 0.22, "Cu2": 0.21, "Cu3": 0.28, "Cu4": 0.09, "Cu5": 0.26, "Cu6": 0.09, "Cu7": 0.21, "Cu8": 0.26, "Au1": -0.49, "Au2": -0.49, "Au3": -0.48, "Au4": -0.25}, "mean_basin_volumes_Å3": {"Cu": 11.7, "Au": 18.8, "Ge": 18.5}}, "ground_state": {"method": "r²SCAN", "program": "our DFT code", "energy_above_hull_meV_per_atom": 90, "magnetic_order": "none"}, "run_times": {"this_property": ["Our DFT code, r²SCAN single point with Bader charges (13 atoms, 462 k-points): 60 s on 16 vCPUs (Intel Xeon)."]}}